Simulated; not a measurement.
{"formula": "KAuI6", "space_group": "P-1", "property": "Bader charges", "method": {"name": "r²SCAN+rVV10, with Bader's analysis of the density", "program": "our DFT code", "known_error": "In our tests on over 100 crystals, our DFT code's and VASP's mean charges of an element differed by 0.01 e in the median, and by about 0.3 e at most, in perchlorates, where our DFT code's match a calculation with all the electrons."}, "notes": ["Sites are numbered by element in the order of the structure's list, and are given only where an element's atoms differ by 0.05 e or more.", "A Bader charge is not an oxidation state: in a salt it's usually smaller, and in an alloy it also counts how the atoms share the space.", "Our own script averages the atoms' charges, and gives any maximum of the density on a bond between two like atoms of a non-metal or metalloid to those atoms.", "The values leave out spin–orbit coupling.", "The remaining notes are on the crystal's structure and ground state.", "With spin–orbit coupling a gap in r²SCAN+rVV10 is usually too narrow, so it needn't be nearer the real one than the gap without."], "caution": "The crystal's structure or ground state is in some doubt; see the notes after the results.", "structure": {"cell": {"a": 5.605, "b": 8.042, "c": 7.585, "alpha": 97.65, "beta": 105.49, "gamma": 94.06}, "sites": [["K", "1a", 0, 0, 0], ["Au", "1e", 0.5, 0.5, 0], ["I", "2i", 0.2147, 0.1161, 0.5729], ["I", "2i", 0.2588, 0.6291, 0.2346], ["I", "2i", 0.4077, 0.7542, 0.8116]], "relaxed_in": "r²SCAN+rVV10", "starting_structure": "a calculated one from the Alexandria database"}, "values": {"mean_charges_e": {"K": 0.85, "Au": 0.13, "I": -0.16}, "charges_of_unlike_sites_e": {"I1": -0.09, "I2": -0.14, "I3": -0.26}, "mean_basin_volumes_Å3": {"K": 23.7, "Au": 25.0, "I": 45.4}}, "ground_state": {"method": "r²SCAN+rVV10", "program": "our DFT code", "energy_above_hull_meV_per_atom": 10, "magnetic_order": "none"}, "notes_on_the_results": {"notes": ["The remaining notes are on the crystal's structure and ground state.", "The crystal's relaxation moved far from the starting structure.", "In our tests on compounds of Rh, Ir, Pd, Pt or Au with oxygen or a halogen, so narrow a gap in r²SCAN+rVV10 was typically 45 to 65% narrower than HSE06's, which may itself be too wide."]}, "run_times": {"this_property": ["Our DFT code, r²SCAN+rVV10 single point with Bader charges (8 atoms, 140 k-points): 27 s on 16 vCPUs (Intel Xeon)."]}}